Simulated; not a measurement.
{"material": "amorphous SiO₂/largely crystalline HfO₂ with an oxide layer of 75% Ta and 25% Pr", "family": "dipole layers between amorphous silica and largely crystalline hafnia", "design": {"dopant": "Pr", "codopant": "Ta", "share": 75}, "added_cations_1e14_per_cm2": {"Pr": 1.81, "Ta": 5.44}, "method": "Learned potentials made this structure. NEP89 quenched the two films, and PET-MAD relaxed them, and then, with every mass set to 25 u, melted the middle of the stack at 5000 K, held it at 3200 K for 4.5 ps, cooled it to 1400 K in 9 ps and then to 100 K, and relaxed it. r²SCAN in our DFT code at 500 eV (PAW, Γ point, dipole correction) then relaxed it for up to 12 steps, towards 0.12 eV/Å. Atoms tagged 0 stayed where the potentials put them, and those tagged 2 moved as one body. The undoped stacks' and crystalline oxides' values were calculated beforehand in our DFT code, with the same PAW files. A threshold shift is the vacuum step of a blank, which is the same stack with a layer of HfO₂, less this stack's. The learned potential is poor for open 4f shells, so it melted La in place of Pr, and only the DFT relaxation tells the two apart. There Pr is trivalent, with its 4f electrons held in the core, so their levels are left out of the gap.", "check_against_measurements": "This method missed its check: for six elements, differences between mean shifts were 0.32 V off, where 0.25 was allowed and predicting no change gives 0.44. That supports a large change's direction, and not its size. The other quantities are unchecked. No measured shift was compared for Pr.", "limits": "There is no silicon channel, gate metal or fixed charge, and the layer was put at the interface by hand. The potentials have no explicit long-range electrostatics. PET-MAD's energies favour large dipoles more than r²SCAN's do, so it probably exaggerates differences between layers. The slab's free faces can set its gap. The melt's height is fixed by an assumed volume for each oxide, which the added thickness mostly repeats.", "note": "This is one small glass. Its step scatters from glass to glass by 0.6 to 1.2 V, depending on the layer, so only the mean of many is a prediction. A state's shares are as our DFT code divides it among the atoms, and another division would give other shares.", "caution": "Some of these results are doubtful; see the notes after them.", "zero_of_the_shifts": "The blank only adds HfO₂ to HfO₂, which should shift nothing, yet its vacuum step lies 0.26 ± 0.05 V from that of the stack with no layer, for an unknown cause. So the zero of these shifts is unsure by about that much, and those from the blank were mostly more negative than the measured ones. This layer's mean shift is negative from the blank and positive from the stack with no layer, so the calculation doesn't show which way it moves a threshold.", "threshold_shift_of_all_cells_V": {"mean": -0.26, "standard_error": 0.074, "cells": 127, "mean_from_the_stack_with_no_layer": 0.009}, "r2SCAN": {"vacuum_step_hafnia_less_silica_eV": -1.138, "slab_gap_eV": 3.996, "highest_filled_state_shares": {"Si": 0.01, "O": 0.94, "Hf": 0.04, "Ta": 0.01, "Pr": 0.0}, "lowest_empty_state_shares": {"Si": 0.0, "O": 0.33, "Hf": 0.04, "Ta": 0.61, "Pr": 0.01}, "threshold_shift_V": -0.389, "largest_force_left_eV_per_angstrom": 0.11, "dopants": {"Pr": {"effective_coordination_number": 5.39, "oxygen_bond_angstrom": 2.423, "share_of_its_oxygens_on_Si": 0.33, "share_of_its_oxygens_on_Hf": 0.83}, "Ta": {"effective_coordination_number": 5.05, "oxygen_bond_angstrom": 1.941, "share_of_its_oxygens_on_Si": 0.08, "share_of_its_oxygens_on_Hf": 0.64}}, "Si_O_Si_bridges": 45, "oxygens_on_one_Si": 6, "O_O_bonds": 0}, "structure_from_the_learned_potentials": {"cell_angstrom": [10.5, 10.5, 30.0], "elements": "Si O O O O O O O O O Si O Si O O Si Si Si O O O O Si O O O O O Si O O Si O O O Si Si O O O O O O O O Si O Si O O Si Si Si O Si Si Si Si O O Si O O Si O O O Si O O Si O O O Hf Hf Hf O O Hf Hf O O O O Hf O O O Hf O O Hf O O O Hf O O Hf Hf Hf O Hf O O O O Hf O Hf O O O Hf Hf O O O O Hf O Hf O Hf O O O O Hf O O O O O O O Hf O O O O Hf Hf O O O Ta O Ta O O O Ta Ta O O Pr O O Ta O O O O Pr Ta O O O", "tags": "10111111100010110000100100100100111111000100100010111111100011001100011121121111111122221112121212122121122122222111212221212212122211211121122211111111111111111111111111", "positions_angstrom": [[6.68, 4.216, 11.54], [1.604, 3.578, 8.771], [9.233, 1.638, 9.656], [3.436, 2.277, 12.018], [7.523, 5.482, 12.114], [8.082, 9.834, 10.124], [6.789, 0.019, 12.523], [5.829, 4.632, 10.25], [5.571, 9.137, 10.588], [5.848, 6.997, 9.134], [1.526, 3.075, 7.238], [8.261, 9.441, 5.506], [9.249, 2.98, 10.554], [1.726, 1.472, 7.172], [9.868, 6.695, 11.962], [0.617, 7.724, 12.014], [8.939, 3.014, 6.153], [4.393, 4.19, 7.18], [9.164, 0.213, 7.63], [5.529, 4.785, 6.121], [3.458, 0.057, 10.702], [5.599, 0.946, 6.335], [9.341, 0.075, 6.012], [0.276, 8.696, 13.267], [7.541, 5.536, 7.691], [2.897, 3.779, 6.574], [3.89, 0.191, 13.501], [0.413, 10.182, 5.75], [8.28, 0.438, 8.95], [3.974, 6.212, 10.946], [4.138, 5.215, 8.412], [7.196, 8.347, 6.139], [9.93, 4.305, 9.837], [7.566, 8.094, 11.983], [0.807, 8.446, 10.549], [0.686, 10.231, 13.643], [1.607, 8.132, 9.144], [5.73, 3.554, 12.673], [1.435, 9.415, 7.99], [3.192, 10.084, 6.102], [8.231, 4.339, 5.449], [9.935, 2.905, 12.06], [5.116, 2.912, 7.876], [6.744, 0.899, 8.665], [8.371, 6.738, 9.879], [7.1, 5.345, 6.131], [7.702, 2.66, 7.176], [7.386, 6.855, 8.635], [3.202, 8.216, 9.47], [7.171, 6.848, 5.451], [0.956, 4.884, 9.556], [4.898, 5.809, 9.691], [3.125, 0.667, 12.154], [7.696, 3.142, 10.942], [4.218, 9.477, 9.788], [8.32, 6.76, 11.502], [6.991, 9.48, 11.322], [1.708, 10.411, 6.734], [7.702, 8.119, 7.668], [9.097, 1.572, 5.361], [4.159, 3.284, 13.072], [3.367, 4.71, 13.038], [4.488, 10.1, 8.331], [6.295, 1.896, 7.473], [1.17, 6.464, 8.921], [1.57, 0.227, 12.372], [5.653, 8.899, 6.156], [4.717, 10.113, 6.722], [10.487, 3.394, 6.664], [1.968, 6.934, 12.486], [2.771, 5.664, 11.876], [1.717, 4.854, 10.976], [4.784, 6.015, 24.639], [3.589, 9.455, 19.951], [7.461, 4.329, 20.424], [6.222, 9.518, 23.112], [2.739, 1.383, 15.349], [3.743, 2.573, 20.587], [1.214, 5.976, 20.967], [7.409, 0.712, 20.41], [2.483, 7.869, 20.492], [9.82, 0.602, 13.774], [8.166, 9.592, 19.2], [3.506, 6.212, 19.815], [2.342, 6.017, 24.588], [0.972, 2.517, 23.107], [10.034, 9.516, 24.639], [5.108, 0.768, 22.821], [3.919, 0.098, 16.279], [5.101, 2.544, 18.924], [6.514, 9.474, 21.072], [10.356, 7.767, 22.824], [4.58, 9.838, 17.988], [5.109, 7.766, 22.825], [1.332, 2.172, 14.088], [10.358, 4.268, 22.823], [10.254, 9.549, 19.445], [2.342, 2.517, 24.58], [7.904, 4.402, 16.676], [8.888, 4.265, 24.216], [6.225, 2.516, 23.117], [10.292, 6.003, 19.415], [10.034, 6.016, 24.638], [7.437, 7.781, 20.415], [3.596, 1.122, 18.57], [5.108, 4.265, 22.824], [2.383, 0.764, 22.625], [5.337, 5.873, 16.795], [0.973, 6.018, 23.113], [2.342, 9.52, 24.585], [3.636, 4.264, 24.213], [7.593, 2.519, 24.595], [7.636, 4.262, 22.632], [9.459, 7.747, 20.31], [2.548, 4.219, 20.369], [10.212, 2.426, 19.415], [7.635, 0.772, 22.632], [1.211, 2.53, 20.914], [7.635, 7.766, 22.631], [4.783, 9.516, 24.636], [3.636, 0.765, 24.21], [8.102, 2.329, 18.932], [6.222, 6.015, 23.114], [9.998, 2.844, 17.382], [3.637, 7.765, 24.214], [7.592, 9.52, 24.585], [2.353, 5.668, 16.678], [2.386, 4.268, 22.626], [1.201, 9.531, 20.993], [8.887, 7.766, 24.215], [10.036, 2.515, 24.636], [10.356, 0.766, 22.821], [9.433, 0.776, 20.405], [1.144, 7.821, 18.979], [4.783, 2.514, 24.639], [6.433, 2.548, 20.878], [0.976, 0.71, 18.958], [2.538, 0.816, 20.297], [7.593, 6.018, 24.587], [0.004, 4.124, 15.055], [9.456, 4.204, 20.259], [2.385, 7.766, 22.63], [0.973, 9.517, 23.111], [8.888, 0.766, 24.215], [7.966, 7.298, 16.52], [2.102, 2.855, 16.557], [10.442, 5.928, 17.394], [7.958, 2.325, 16.878], [9.851, 9.002, 17.456], [3.79, 5.982, 17.827], [5.944, 0.581, 18.994], [3.545, 7.922, 17.636], [6.134, 9.475, 16.5], [7.142, 5.827, 17.468], [10.029, 2.52, 13.889], [4.228, 2.576, 14.534], [6.541, 6.047, 21.045], [1.173, 7.961, 16.553], [8.197, 5.999, 19.106], [3.709, 4.118, 18.541], [7.762, 9.038, 17.354], [1.45, 10.168, 15.091], [6.239, 4.404, 18.834], [8.169, 0.432, 16.762], [6.48, 7.904, 18.556], [5.961, 0.558, 14.535], [0.792, 4.184, 16.741], [1.1, 4.208, 18.924], [6.097, 2.328, 16.981], [8.37, 2.422, 14.956]]}, "structure_after_r2SCAN": {"cell_angstrom": [10.5, 10.5, 30.0], "elements": "Si O O O O O O O O O Si O Si O O Si Si Si O O O O Si O O O O O Si O O Si O O O Si Si O O O O O O O O Si O Si O O Si Si Si O Si Si Si Si O O Si O O Si O O O Si O O Si O O O Hf Hf Hf O O Hf Hf O O O O Hf O O O Hf O O Hf O O O Hf O O Hf Hf Hf O Hf O O O O Hf O Hf O O O Hf Hf O O O O Hf O Hf O Hf O O O O Hf O O O O O O O Hf O O O O Hf Hf O O O Ta O Ta O O O Ta Ta O O Pr O O Ta O O O O Pr Ta O O O", "tags": "10111111100010110000100100100100111111000100100010111111100011001100011121121111111122221112121212122121122122222111212221212212122211211121122211111111111111111111111111", "positions_angstrom": [[6.75, 4.3, 11.528], [1.604, 3.578, 8.771], [9.193, 1.704, 9.574], [3.446, 2.504, 11.882], [7.491, 5.606, 12.132], [8.123, 9.82, 10.092], [6.844, 0.21, 12.357], [5.912, 4.637, 10.204], [5.59, 9.133, 10.589], [5.848, 6.997, 9.134], [1.526, 3.075, 7.238], [8.261, 9.441, 5.506], [9.319, 3.075, 10.402], [1.726, 1.472, 7.172], [9.859, 6.779, 12.0], [0.599, 7.818, 11.97], [8.939, 3.014, 6.153], [4.393, 4.19, 7.18], [9.164, 0.213, 7.63], [5.529, 4.785, 6.121], [3.608, 0.255, 10.62], [5.599, 0.946, 6.335], [9.341, 0.075, 6.012], [0.319, 8.867, 13.174], [7.541, 5.536, 7.691], [2.897, 3.779, 6.574], [3.902, 0.457, 13.384], [0.413, 10.182, 5.75], [8.28, 0.438, 8.95], [4.001, 6.22, 10.909], [4.138, 5.215, 8.412], [7.196, 8.347, 6.139], [9.909, 4.42, 9.641], [7.59, 8.204, 12.015], [0.733, 8.471, 10.481], [0.749, 10.426, 13.443], [1.612, 8.171, 9.129], [5.76, 3.644, 12.624], [1.435, 9.415, 7.99], [3.192, 10.084, 6.102], [8.231, 4.339, 5.449], [10.279, 2.992, 11.727], [5.116, 2.912, 7.876], [6.744, 0.899, 8.665], [8.357, 6.79, 9.898], [7.1, 5.345, 6.131], [7.702, 2.66, 7.176], [7.386, 6.855, 8.635], [3.174, 8.304, 9.576], [7.171, 6.848, 5.451], [0.969, 4.952, 9.473], [4.93, 5.791, 9.675], [3.161, 0.889, 12.02], [7.852, 3.257, 11.048], [4.245, 9.533, 9.806], [8.314, 6.862, 11.522], [7.008, 9.549, 11.288], [1.708, 10.411, 6.734], [7.702, 8.119, 7.668], [9.097, 1.572, 5.361], [4.17, 3.455, 12.984], [3.355, 4.862, 13.016], [4.488, 10.1, 8.331], [6.295, 1.896, 7.473], [1.215, 6.516, 8.83], [1.624, 0.358, 12.15], [5.653, 8.899, 6.156], [4.717, 10.113, 6.722], [10.487, 3.394, 6.664], [1.98, 7.065, 12.429], [2.752, 5.772, 11.823], [1.676, 4.985, 10.923], [5.157, 6.434, 24.146], [3.957, 9.838, 19.532], [7.788, 4.746, 19.925], [6.596, 9.937, 22.619], [2.861, 1.535, 15.245], [4.075, 2.956, 20.122], [1.554, 6.396, 20.483], [7.769, 1.137, 19.947], [2.838, 8.232, 19.992], [9.925, 0.844, 13.56], [8.526, 10.005, 18.736], [3.846, 6.544, 19.358], [2.715, 6.436, 24.094], [1.345, 2.936, 22.614], [10.408, 9.935, 24.145], [5.481, 1.186, 22.328], [4.105, 0.163, 15.964], [5.428, 2.912, 18.472], [6.882, 9.892, 20.592], [10.73, 8.186, 22.331], [4.981, 10.105, 17.636], [5.482, 8.184, 22.332], [1.524, 2.275, 13.904], [10.731, 4.686, 22.33], [10.608, 9.953, 18.951], [2.715, 2.936, 24.087], [8.209, 4.812, 16.182], [9.262, 4.684, 23.722], [6.599, 2.935, 22.624], [10.62, 6.42, 18.929], [10.408, 6.435, 24.145], [7.786, 8.196, 19.939], [3.955, 1.482, 18.097], [5.481, 4.684, 22.331], [2.757, 1.183, 22.132], [5.661, 6.286, 16.281], [1.346, 6.436, 22.619], [2.715, 9.939, 24.092], [4.009, 4.683, 23.72], [7.966, 2.938, 24.101], [8.009, 4.681, 22.138], [9.798, 8.157, 19.845], [2.882, 4.616, 19.889], [10.55, 2.851, 18.931], [8.009, 1.191, 22.138], [1.549, 2.932, 20.416], [8.008, 8.185, 22.138], [5.156, 9.934, 24.143], [4.009, 1.184, 23.717], [8.412, 2.772, 18.489], [6.596, 6.434, 22.621], [10.272, 3.281, 16.918], [4.01, 8.184, 23.721], [7.966, 9.939, 24.092], [2.693, 6.008, 16.176], [2.759, 4.687, 22.133], [1.562, 9.938, 20.492], [9.26, 8.185, 23.721], [10.41, 2.934, 24.142], [10.73, 1.185, 22.327], [9.792, 1.202, 19.908], [1.466, 8.214, 18.514], [5.157, 2.933, 24.146], [6.77, 2.968, 20.406], [1.326, 1.115, 18.438], [2.876, 1.21, 19.811], [7.966, 6.436, 24.094], [0.367, 4.46, 14.557], [9.78, 4.628, 19.773], [2.758, 8.185, 22.137], [1.346, 9.936, 22.618], [9.262, 1.185, 23.722], [8.244, 7.731, 16.046], [2.335, 3.188, 16.263], [10.757, 6.328, 16.905], [8.254, 2.735, 16.452], [10.181, 9.366, 16.999], [4.137, 6.282, 17.344], [6.295, 0.984, 18.561], [3.857, 8.217, 17.292], [6.491, 9.955, 16.078], [7.464, 6.236, 16.961], [10.274, 2.761, 13.568], [4.294, 2.762, 14.439], [6.882, 6.466, 20.553], [1.584, 8.288, 16.133], [8.514, 6.44, 18.608], [4.018, 4.459, 18.068], [8.134, 9.472, 16.896], [1.557, 10.352, 14.871], [6.543, 4.824, 18.344], [8.559, 0.866, 16.34], [6.75, 8.414, 18.104], [6.038, 0.956, 14.303], [1.11, 4.583, 16.259], [1.42, 4.646, 18.449], [6.389, 2.677, 16.513], [8.598, 2.835, 14.531]]}, "notes_on_the_results": {"known_limit": "Where our DFT code holds a lanthanide's 4f shell in the core, it uses pslibrary's PAW files with an added f projector. That projector was set by agreement with VASP, so a repeat in VASP isn't wholly independent. "}, "run_times": ["melt and quench of 2 cells with the learned potential PET-MAD, 64 runs (170 atoms): 3,091 to 5,997 s each on 4 vCPUs (AMD EPYC, Intel Xeon).", "r²SCAN relaxation in our DFT code, 128 runs (170 atoms): 136 to 836 s each on 16 vCPUs (AMD EPYC, Intel Xeon).", "HSE06 single point in our DFT code, 4 runs (170 atoms): 491 to 578 s each on 16 vCPUs (AMD EPYC)."]}